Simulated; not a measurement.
{"formula": "BaLaPd2P2", "space_group": "P-3m1", "property": "relaxed structure and formation energy", "method": {"name": "r²SCAN", "program": "dft", "known_error": "On compounds other than oxides and halides in our tests, it missed measured formation enthalpies by 0.06 eV per atom and volumes by 1.6% on average. Its competing phases and elements may have used any of our builds. Put on one zero, their energies agreed within 0.13 meV per atom in nine of ten, but about one magnetic run in fifty ended in another state."}, "notes": ["A learned potential took the relaxation's first steps, and DFT finished it. No distortion of lower symmetry was looked for, except any that an order of spins or orbitals brings, so the crystal may be unstable against one.", "The hull is built from a list of measured and predicted phases of these elements, in the same method. Most of those were relaxed by a learned potential and then loosely by DFT, which in a few left the potential's cell as it was.", "In our tests the cohesive energies of 22 transition metals missed by 0.4 eV per atom on average, and a compound carries its elements' errors in proportion.", "The states at the Fermi level are averaged over about 0.1 eV.", "Our list of phases has no other structure of this formula, so none was compared."], "structure": {"cell": {"a": 4.247, "c": 8.746}, "sites": [["Ba", "1a", 0, 0, 0], ["La", "1b", 0, 0, 0.5], ["Pd", "2d", "1/3", "2/3", 0.2654], ["P", "2d", "1/3", "2/3", 0.7269]], "relaxed_in": "r²SCAN", "before_relaxation": {"source": "a calculated one from the Alexandria database", "space_group": "P-3m1", "cell": {"a": 4.263, "c": 8.772}, "sites": [["Ba", "1a", 0, 0, 0], ["La", "1b", 0, 0, 0.5], ["Pd", "2d", "1/3", "2/3", 0.2667], ["P", "2d", "1/3", "2/3", 0.7247]]}}, "values": {"formation_energy_eV_per_atom": -1.286, "energy_above_hull_meV_per_atom": 0, "cohesive_energy_eV_per_atom": 4.78, "band_gap_eV": 0.0, "states_at_fermi_level_per_eV_per_atom": 0.24, "unenhanced_sommerfeld_coefficient_mJ_per_K2_per_mol_of_atoms": 0.57, "density_g_per_cm3": 6.7, "volume_Å3_per_atom": 22.77, "magnetic_order": "none", "dimensions_of_bonding": 3, "is_polar": false, "nearest_neighbours_Å": {"Pd–P": 2.45, "La–P": 3.15, "Ba–Pd": 3.38}, "neighbours": {"Ba": "6 Pd at 3.38 Å and 6 P at 3.42 Å [BaP₆ octahedron, angles 77 to 103°]", "La": "6 P at 3.15 Å and 6 Pd at 3.20 Å [LaP₆ octahedron, angles 85 to 95°]", "Pd": "3 P at 2.45 Å, 3 La at 3.20 Å and 3 Ba at 3.38 Å [PdP₃ trigonal plane]", "P": "3 Pd at 2.45 Å, 3 La at 3.15 Å and 3 Ba at 3.42 Å"}, "lowest_mixture_of_other_formulas": [{"formula": "BaPdP", "space_group": "P2_1/c", "share_of_atoms": 0.5, "formation_energy_eV_per_atom": -1.107, "structure_is_from": "the Materials Project"}, {"formula": "LaPdP", "space_group": "P6_3/mmc", "share_of_atoms": 0.5, "formation_energy_eV_per_atom": -1.442, "structure_is_from": "the Materials Project"}], "energy_above_that_mixture_meV_per_atom": -12}, "notes_on_the_results": {"notes": ["Through its 6 P, Ba shares faces with 2 La, edges with 6 Ba and 6 Pd, and corners with 12 La and 6 Pd. Through its 6 P, La shares faces with 2 Ba, edges with 6 La and 6 Pd, and corners with 12 Ba and 6 Pd. Through its 3 P, Pd shares edges with 3 Ba and 3 La, and corners with 3 Ba, 3 La and 6 Pd (Pd–P–Pd 120°).", "The formation energy is relative to bcc Ba, double hcp La, fcc Pd (ferromagnetic in r²SCAN, unlike the real metal; the moments lower that metal by about 10 meV per Pd atom) and black P (measured enthalpies usually start from red P or else from white P, which lies higher).", "The relaxed crystal is itself among the listed phases, one from Alexandria.", "No lower state came from starting with parallel spins."]}, "run_times": {"relaxation_and_ground_state": ["The learned potential PET-MAD, first guess at the structure, which DFT may not use (6 atoms): 11 s on 4 vCPUs (AMD EPYC).", "r²SCAN single point, 5 runs (6 atoms): from 8 s (81 k-points, spin-polarised) to 18 s (882 k-points) on 4 vCPUs (Intel Xeon), summing to 54 s.", "r²SCAN relaxation (6 atoms, 375 k-points, 6 steps): 18 s on 4 vCPUs (Intel Xeon).", "r²SCAN single point with band energies (6 atoms, 405 k-points, bands at 212 k-points): 17 s on 4 vCPUs (Intel Xeon).", "Together these used 6.7 vCPU-minutes."]}}